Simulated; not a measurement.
{"material": "amorphous Dy₂Si₂O₇ on SiGe₃", "family": "amorphous insulators on silicon, germanium and other cubic channels", "design": {"channel": "SiGe3", "host": "Dy", "guest": "Si", "share": 0.5, "nitrogen": 0}, "what": "one cell of amorphous Dy₂Si₂O₇", "formula": "Dy20O70Si20", "method": "Quenched from the melt with the learned potential PET-MAD, which also gave the vibrations, and relaxed with its cell in r²SCAN (our DFT code). The gap with vibrations is from one snapshot, so its difference from the gap at rest is noisy. A gap is at Γ. It passes over one filled level for every 20 anions, and up to as many empty ones that are spread over fewer than ten atoms. The optical permittivity is from r²SCAN in VASP.", "check_against_measurements": {"summary": "This method failed its check, against internal photoemission from one group on 12 channels and photoemission from seven groups on silicon. Between channels, a change in the insulator's conduction edge over the channel's valence edge was 0.68 eV off (root mean square), where 0.5 was allowed and predicting no change gives 0.70. A change of insulator was 0.69 eV off for electrons, against 0.64, and 0.87 for holes, against 0.92. Without silica, both were about twice as far off as predicting no change. Against internal photoemission, the conduction edges of insulators other than silica lay 0.5 eV too low on silicon, on average, and 0.5 eV too high on germanium. Barriers for holes were 0.7 eV too high on average, and Al₂O₃'s and HfO₂'s on silicon 0.9 to 2.3 eV too high. Nine of the alloy channels weren't compared, SiGe among them. The channel's gap, which the barrier for electrons subtracts, is unchecked, as are the density, the permittivity and the bonds.", "properties": {}}, "known_limit": "Where our DFT code holds a lanthanide's 4f shell in the core, it uses pslibrary's PAW files with an added f projector. That projector was set by agreement with VASP, so a repeat in VASP isn't wholly independent.", "caveats": ["The learned potential treated Dy as Y. DFT has Dy with its 4f shell in the core, so the edges leave out any 4f levels.", "By our own rule, a cell is partly crystallised if its cations' strongest Bragg peak is over half a perfect crystal's. Glassy ones have 0.15 to 0.4 of it, and some lie between.", "The hybrid's gaps of these glasses can miss those of real films by about 2 eV either way. Silica's is 9.9 eV against a measured 8.9 (Afanas'ev and Stesmans, 2000)."], "quench_ps": 13.8, "partly_crystallised": false, "density_g_cm3": 5.685, "optical_permittivity_zz": 3.068, "gap_ev": {"r2scan": 5.055, "hse06": 6.117, "dielectric_dependent_pbe0": 7.595, "dielectric_dependent_pbe0_with_vibrations": 7.313}, "cations": {"Dy": {"anions_around": 7.15, "median_bond_angstrom": 2.343}, "Si": {"anions_around": 4.0, "median_bond_angstrom": 1.626}}, "largest_force_left_ev_angstrom": 0.037, "structure_from_learned_potential": {"lattice_angstrom": [[11.408, 0.0, 0.0], [0.0, 11.408, 0.0], [0.0, 0.0, 11.408]], "sites_fractional": [["O", 0.674, 0.3021, 0.3988], ["O", 0.1463, 0.7344, 0.3431], ["O", 0.4663, 0.9111, 0.6394], ["O", 0.8232, 0.0169, 0.7398], ["O", 0.4124, 0.1537, 0.6243], ["Dy", 0.2849, 0.1843, 0.4361], ["O", 0.3594, 0.5946, 0.5444], ["O", 0.8274, 0.393, 0.0369], ["O", 0.4186, 0.9631, 0.224], ["Si", 0.7717, 0.6422, 0.2608], ["O", 0.9988, 0.8021, 0.5107], ["Dy", 0.819, 0.7353, 0.4954], ["O", 0.8866, 0.2163, 0.3517], ["O", 0.0988, 0.5865, 0.1667], ["Dy", 0.1235, 0.3707, 0.5946], ["O", 0.4666, 0.2159, 0.3566], ["Dy", 0.315, 0.9086, 0.8306], ["Si", 0.9391, 0.8792, 0.0955], ["Dy", 0.361, 0.3551, 0.9352], ["Si", 0.9626, 0.0016, 0.7109], ["Dy", 0.7761, 0.3652, 0.2388], ["O", 0.5887, 0.2973, 0.6352], ["O", 0.7806, 0.6409, 0.8706], ["Dy", 0.0767, 0.1126, 0.9621], ["O", 0.2132, 0.2508, 0.0184], ["O", 0.4423, 0.814, 0.4304], ["O", 0.3115, 0.3224, 0.7501], ["O", 0.7486, 0.6251, 0.1247], ["O", 0.7396, 0.4447, 0.7659], ["O", 0.2662, 0.8298, 0.61], ["O", 0.0514, 0.9831, 0.3505], ["Dy", 0.222, 0.9114, 0.2663], ["O", 0.6077, 0.3765, 0.143], ["O", 0.5924, 0.5199, 0.5548], ["O", 0.1689, 0.4854, 0.9196], ["O", 0.9897, 0.8596, 0.7434], ["Si", 0.9743, 0.9356, 0.4593], ["Si", 0.0363, 0.8205, 0.871], ["Si", 0.556, 0.1609, 0.6326], ["O", 0.6059, 0.094, 0.7461], ["Si", 0.2982, 0.1854, 0.71], ["O", 0.9118, 0.6758, 0.3005], ["O", 0.8107, 0.8715, 0.1535], ["O", 0.1951, 0.1892, 0.6141], ["O", 0.5539, 0.3113, 0.921], ["Si", 0.978, 0.3148, 0.3953], ["O", 0.9765, 0.0133, 0.0986], ["Dy", 0.6673, 0.4699, 0.9601], ["Si", 0.3079, 0.5003, 0.4498], ["O", 0.1107, 0.2736, 0.421], ["O", 0.4185, 0.2061, 0.0923], ["O", 0.2601, 0.2632, 0.2415], ["O", 0.5623, 0.8279, 0.132], ["Si", 0.0489, 0.69, 0.2497], ["Dy", 0.2458, 0.6332, 0.0393], ["O", 0.142, 0.9013, 0.918], ["Si", 0.0905, 0.5512, 0.8224], ["Si", 0.8781, 0.2597, 0.0308], ["Dy", 0.6014, 0.17, 0.0317], ["O", 0.6872, 0.7372, 0.3325], ["O", 0.3275, 0.4664, 0.0945], ["O", 0.6518, 0.8701, 0.7784], ["Si", 0.5716, 0.8156, 0.6739], ["Si", 0.6014, 0.1813, 0.3873], ["O", 0.6549, 0.0876, 0.2908], ["Si", 0.6999, 0.0052, 0.8062], ["O", 0.2958, 0.0985, 0.8189], ["O", 0.0008, 0.2543, 0.1044], ["O", 0.5602, 0.6499, 0.9579], ["Si", 0.8294, 0.5561, 0.7691], ["Dy", 0.706, 0.7774, 0.9986], ["O", 0.5077, 0.7034, 0.7321], ["O", 0.7429, 0.5304, 0.3464], ["Dy", 0.4549, 0.4389, 0.6554], ["O", 0.3424, 0.7156, 0.8882], ["O", 0.3181, 0.7895, 0.1309], ["O", 0.1421, 0.5508, 0.6891], ["Dy", 0.862, 0.0604, 0.2542], ["Dy", 0.1549, 0.6899, 0.5444], ["Si", 0.2814, 0.1799, 0.1243], ["Dy", 0.7409, 0.4082, 0.5664], ["Dy", 0.1193, 0.3892, 0.1572], ["Dy", 0.5848, 0.9068, 0.3089], ["O", 0.0508, 0.0795, 0.7806], ["O", 0.4378, 0.5104, 0.8328], ["O", 0.3963, 0.5185, 0.3393], ["O", 0.6908, 0.0121, 0.9456], ["Dy", 0.4425, 0.3685, 0.225], ["O", 0.6027, 0.1031, 0.5098], ["O", 0.7805, 0.1918, 0.1186], ["Si", 0.4296, 0.8791, 0.1063], ["O", 0.3077, 0.9902, 0.4487], ["O", 0.9375, 0.3704, 0.5233], ["O", 0.219, 0.0555, 0.1342], ["O", 0.9813, 0.0212, 0.5718], ["Dy", 0.5326, 0.6384, 0.4334], ["O", 0.9027, 0.1943, 0.9127], ["O", 0.6419, 0.7781, 0.5592], ["O", 0.9231, 0.8284, 0.9615], ["O", 0.3255, 0.3709, 0.5102], ["Si", 0.4627, 0.6482, 0.8566], ["O", 0.0446, 0.8041, 0.1587], ["O", 0.1676, 0.516, 0.448], ["Si", 0.368, 0.8885, 0.5293], ["O", 0.9727, 0.4101, 0.289], ["O", 0.9587, 0.5022, 0.8077], ["O", 0.8383, 0.6, 0.6317], ["O", 0.4261, 0.9396, 0.9791], ["O", 0.0868, 0.687, 0.8743], ["O", 0.8383, 0.9251, 0.4123]]}, "structure_after_r2scan": {"lattice_angstrom": [[11.006, 0.137, -0.242], [0.137, 11.763, 0.426], [-0.242, 0.426, 11.149]], "sites_fractional": [["O", 0.6471, 0.3062, 0.3638], ["O", 0.1644, 0.7239, 0.3579], ["O", 0.4624, 0.9296, 0.6316], ["O", 0.8575, 0.0269, 0.7689], ["O", 0.4289, 0.1713, 0.6256], ["Dy", 0.2863, 0.189, 0.4413], ["O", 0.3586, 0.5777, 0.557], ["O", 0.8117, 0.3914, 0.0139], ["O", 0.4476, 0.9304, 0.2571], ["Si", 0.7904, 0.6235, 0.2747], ["O", 0.0107, 0.805, 0.5147], ["Dy", 0.8226, 0.7423, 0.5031], ["O", 0.879, 0.2284, 0.3481], ["O", 0.1057, 0.5942, 0.1718], ["Dy", 0.1269, 0.3743, 0.5986], ["O", 0.4599, 0.191, 0.3439], ["Dy", 0.2867, 0.9239, 0.8478], ["Si", 0.9378, 0.8809, 0.1069], ["Dy", 0.3459, 0.3688, 0.9383], ["Si", 0.9882, 0.982, 0.7245], ["Dy", 0.7698, 0.37, 0.2143], ["O", 0.6179, 0.2969, 0.6206], ["O", 0.7693, 0.6389, 0.8576], ["Dy", 0.0717, 0.1277, 0.964], ["O", 0.2031, 0.2522, 0.0219], ["O", 0.3524, 0.7953, 0.4727], ["O", 0.3117, 0.3359, 0.7434], ["O", 0.7786, 0.6258, 0.1329], ["O", 0.6952, 0.4607, 0.751], ["O", 0.2438, 0.8591, 0.6591], ["O", 0.0414, 0.9893, 0.3474], ["Dy", 0.2361, 0.9045, 0.2907], ["O", 0.5903, 0.4176, 0.1298], ["O", 0.5843, 0.5279, 0.5257], ["O", 0.1459, 0.4594, 0.9301], ["O", 0.9886, 0.8425, 0.7596], ["Si", 0.9746, 0.9369, 0.4643], ["Si", 0.0277, 0.7899, 0.894], ["Si", 0.5778, 0.1683, 0.6266], ["O", 0.6262, 0.0992, 0.7536], ["Si", 0.3187, 0.1997, 0.7183], ["O", 0.928, 0.6619, 0.3271], ["O", 0.8117, 0.8921, 0.173], ["O", 0.2007, 0.1907, 0.631], ["O", 0.5324, 0.3132, 0.8885], ["Si", 0.9773, 0.3213, 0.3875], ["O", 0.9808, 0.0078, 0.0803], ["Dy", 0.6353, 0.4715, 0.9473], ["Si", 0.3075, 0.4967, 0.4521], ["O", 0.1122, 0.2769, 0.4254], ["O", 0.4224, 0.2155, 0.0889], ["O", 0.2578, 0.2756, 0.2399], ["O", 0.5807, 0.8156, 0.1351], ["Si", 0.0613, 0.684, 0.265], ["Dy", 0.2504, 0.6516, 0.0453], ["O", 0.1478, 0.8386, 0.9555], ["Si", 0.0668, 0.5347, 0.8277], ["Si", 0.8549, 0.2603, 0.001], ["Dy", 0.556, 0.1366, 0.9663], ["O", 0.7016, 0.7119, 0.3412], ["O", 0.3191, 0.4721, 0.0953], ["O", 0.6909, 0.8829, 0.715], ["Si", 0.5727, 0.8336, 0.6472], ["Si", 0.6045, 0.1738, 0.3728], ["O", 0.6747, 0.0929, 0.2835], ["Si", 0.7209, 0.9908, 0.7957], ["O", 0.3427, 0.1169, 0.8384], ["O", 0.9648, 0.2354, 0.1101], ["O", 0.5541, 0.6558, 0.9596], ["Si", 0.8042, 0.5515, 0.7604], ["Dy", 0.709, 0.7624, 0.999], ["O", 0.5201, 0.724, 0.7241], ["O", 0.7617, 0.5024, 0.3422], ["Dy", 0.4885, 0.4347, 0.67], ["O", 0.3382, 0.7308, 0.8759], ["O", 0.3312, 0.784, 0.1479], ["O", 0.1287, 0.5496, 0.6988], ["Dy", 0.8798, 0.0889, 0.2315], ["Dy", 0.1812, 0.6914, 0.5587], ["Si", 0.287, 0.187, 0.1359], ["Dy", 0.741, 0.4189, 0.5294], ["Dy", 0.1142, 0.3988, 0.1334], ["Dy", 0.6531, 0.904, 0.2966], ["O", 0.0987, 0.0288, 0.805], ["O", 0.4376, 0.5288, 0.8292], ["O", 0.3825, 0.5338, 0.3337], ["O", 0.6856, 0.9589, 0.9304], ["Dy", 0.4469, 0.3765, 0.2427], ["O", 0.6244, 0.1088, 0.5101], ["O", 0.7441, 0.181, 0.0527], ["Si", 0.4441, 0.8717, 0.1267], ["O", 0.2848, 0.0017, 0.4598], ["O", 0.9386, 0.3749, 0.5136], ["O", 0.2336, 0.0629, 0.1609], ["O", 0.9931, 0.0112, 0.5818], ["Dy", 0.4986, 0.664, 0.4272], ["O", 0.9207, 0.2262, 0.8837], ["O", 0.6165, 0.7997, 0.518], ["O", 0.9142, 0.8144, 0.9821], ["O", 0.343, 0.3661, 0.498], ["Si", 0.46, 0.6637, 0.8451], ["O", 0.0445, 0.8077, 0.1836], ["O", 0.1624, 0.5141, 0.4602], ["Si", 0.3349, 0.9014, 0.5562], ["O", 0.9742, 0.4099, 0.2678], ["O", 0.9337, 0.4846, 0.8042], ["O", 0.8246, 0.5934, 0.6202], ["O", 0.4239, 0.953, 0.003], ["O", 0.0588, 0.6557, 0.8932], ["O", 0.8296, 0.9276, 0.4242]]}, "run_times": ["r²SCAN and HSE06 on the channel's crystal in our DFT code (8 atoms): 227 s on 16 vCPUs (AMD EPYC).", "melt, quench and vibrations of the glass with PET-MAD, 6 runs (110 atoms): 1,764 to 3,794 s each on 4 vCPUs (AMD EPYC).", "r²SCAN relaxation of the glass in our DFT code, 6 runs (110 atoms): 126 to 556 s each on 16 vCPUs (AMD EPYC, Intel Xeon).", "levels of the glass in our DFT code, once with HSE06 and twice with dielectric-dependent PBE0, 6 runs (110 atoms): 210 to 660 s each on 16 vCPUs (AMD EPYC, Intel Xeon).", "melt and quench of the insulator on the channel with PET-MAD, 10 runs (225 atoms): 1,137 to 1,587 s each on 16 vCPUs (AMD EPYC).", "r²SCAN relaxation of the stack in our DFT code, 10 runs (225 atoms): 158 to 414 s each on 16 vCPUs (AMD EPYC, Intel Xeon)."]}